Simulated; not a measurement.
{"formula": "Ta2MnFeIr2Zn2", "space_group": "P-4m2", "property": "magnetic moments under pressure", "method": {"name": "r²SCAN, from cells of slightly less and more volume with the shape and atoms relaxed, at 0 K", "program": "dft", "known_error": "In our tests of r²SCAN on three strongly magnetic metals, the net moment's fall with pressure was within 12% of the measured one in two of them, but three times too small in YFe₂, and in 29 crystals whose d ln m/d ln V was 1 or more, another meta-GGA found no magnetic order in half, and typically differed by a factor of two in the rest."}, "notes": ["The values leave out spin–orbit coupling.", "The remaining notes are on the crystal's structure and ground state.", "r²SCAN puts the magnetic metals Cr, Fe and Co too low in energy beside many of their compounds, so one that has been made can seem unstable, most of all where that element is among its competing phases.", "r²SCAN can give a metal moments that are too large, or that the real one lacks, and can choose the wrong order."], "structure": {"cell": {"a": 4.307, "c": 6.277}, "sites": [["Ta", "2g", 0, 0.5, 0.2605], ["Mn", "1a", 0, 0, 0], ["Fe", "1c", 0.5, 0.5, 0.5], ["Ir", "1b", 0.5, 0.5, 0], ["Ir", "1d", 0, 0, 0.5], ["Zn", "2g", 0, 0.5, 0.7465]], "relaxed_in": "r²SCAN", "starting_structure": "a calculated one from the Open Quantum Materials Database"}, "values": {"log_moment_slope_with_log_volume": 1.2, "hydrostatic_bulk_modulus_GPa": 197}, "ground_state": {"method": "r²SCAN", "program": "dft", "energy_above_hull_meV_per_atom": 54, "magnetic_order": "ferrimagnetic"}, "notes_on_the_results": {"notes": ["With 2% less and more volume (steps of 0.02 in ln V), and the shape and atoms relaxed, in the same magnetic order, the pressure changes by +4.10 and −3.80 GPa, which is a bulk modulus of 197 GPa. Each 1% of volume changes a by 0.31% and c by 0.38%.", "The integral of the spin density's size, which is 0.90 μB per atom, changes by −2.53% when squeezed and by +2.27% when stretched, so d ln m/d ln V is 1.20. The net moment changes by +0.004 and −0.003 μB per formula unit."]}, "run_times": {"this_property": ["r²SCAN relaxation in a fixed cell, 5 runs (8 atoms, 720 k-points, spin-polarised): from 14 s (2 steps) to 30 s (3 steps) on 16 vCPUs, summing to 1.8 min."]}}